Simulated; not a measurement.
{"formula": "KNaCeF6", "space_group": "P-3", "property": "band gap", "method": {"name": "HSE06, without phonons or spin–orbit coupling, but for the values that name the coupling", "program": "dft", "known_error": "In our three tests on gaps that end in an empty f level, HSE06 without spin–orbit coupling lay 0 to 1.1 eV above the measured optical gap."}, "notes": ["HSE06's band edges were sought on its k-mesh, at points where the ground state's bands lie at or near their edges, and where its own levels pointed to a narrower gap. So a place that symmetry doesn't fix is usually taken from those bands, and is only rough.", "The change that spin–orbit coupling makes to the gap is from HSE06 made self-consistent with it.", "Coordinates of k are in the reciprocal axes of the conventional cell."], "values": {"band_gap_eV": 4.57, "gap_type": "indirect", "valence_top_at": "near k = (0.17, 0.33, 0.42)", "conduction_bottom_at": "A", "least_direct_gap_eV": 4.61, "least_direct_gap_at": "Γ", "band_gap_with_spin_orbit_eV": 4.46, "gap_type_with_spin_orbit": "direct", "valence_top_with_spin_orbit_at": "Γ", "conduction_bottom_with_spin_orbit_at": "Γ", "least_direct_gap_with_spin_orbit_eV": 4.46}, "structure": {"cell": {"a": 6.22, "c": 7.673}, "sites": [["K", "2d", "1/3", "2/3", 0.112], ["Na", "2c", 0, 0, 0.2802], ["Ce", "2d", "1/3", "2/3", 0.6196], ["F", "6g", 0.0804, 0.39, 0.404], ["F", "6g", 0.1108, 0.3853, 0.8186]], "relaxed_in": "r²SCAN", "starting_structure": "a guess, made by putting other elements into another crystal's structure, and relaxing or resizing it with learned potentials"}, "ground_state": {"method": "r²SCAN", "program": "dft", "energy_above_hull_meV_per_atom": 0, "band_gap_eV": 2.82, "magnetic_order": "none"}, "run_times": {"this_property": ["HSE06 single point with band energies (18 atoms, 36 k-points, bands at 4 k-points): 82 s on 16 vCPUs (Intel Xeon).", "r²SCAN+SOC single point with band energies (18 atoms, 24 k-points, with a search for the band edges over many further k-points): 19 s on 16 vCPUs (Intel Xeon).", "HSE06+SOC single point with band energies (18 atoms, 36 k-points, bands at 3 k-points): 4.5 min on 32 vCPUs (Intel Xeon).", "Together these used 2.8 vCPU-hours."]}}